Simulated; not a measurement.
{"formula": "Ni6Zn2Al", "space_group": "P-62m", "property": "optical response and colour of a metal", "method": {"name": "r²SCAN", "program": "dft", "known_error": "In our tests on 21 metals, its reflectance near 633 nm missed the measured one by 4 percentage points in the median, but by 19 to 28 in copper, TiN and AuAl₂, and in an earlier test by 38 in VN."}, "notes": ["The spectrum is that of independent particles, without local fields or spin–orbit coupling. The free electrons' damping isn't calculated, but taken as 0.1 eV. The transitions between bands are smeared by 0.1 eV, and their lifetimes, which would smooth peaks and dips, are left out.", "A reflectance is a flat surface's at normal incidence, and the colour is that of its mirror reflection in daylight. They and ε are means over polarisations. The film is free-standing and has that mean ε, and the sunlight is AM1.5G. The sphere is far smaller than the wavelength, and a value for a range is a mean over photon energy.", "The lowest plasmon is taken as the first energy at which ε₁ rises through zero with an ε₂ under 2, or under 5 if that zero is sharp. The strongest peak of energy loss can lie far higher. Over 8 eV ε₁ often grazes zero, so the plasmon can be many eV wide, and another zero could have counted. Its energy hasn't been tested against measurement."], "structure": {"cell": {"a": 6.807, "c": 2.527}, "sites": [["Ni", "3f", 0.2993, 0, 0], ["Ni", "3g", 0.6393, 0, 0.5], ["Zn", "2c", "1/3", "2/3", 0], ["Al", "1b", 0, 0, 0.5]], "relaxed_in": "r²SCAN", "starting_structure": "a calculated one from the Alexandria database"}, "values": {"unscreened_plasma_energy_of_free_electrons_eV": 5.03, "least_unscreened_plasma_energy_over_polarisations_eV": 4.36, "polarisation_of_plasmon_and_onset": "along c", "lowest_plasmon_eV": 14.76, "interband_onset_eV": null, "reflectance_percent": {"450 nm": 53, "550 nm": 60, "633 nm": 61, "650 nm": 62}, "permittivity_at_633_nm": {"ε1": -7.8, "ε2": 16}, "interband_ε2": {"0.5 eV": 84, "0.75 eV": 70, "1 eV": 41, "1.25 eV": 28, "1.5 eV": 21, "2 eV": 15, "3 eV": 7.3, "5 eV": 9.5}, "plasmonic_quality_−ε1/ε2_at_633_nm": 0.49, "colour_CIELAB": {"L*": 82, "a*": -1, "b*": 6, "C*": 6}, "sunlight_absorbed_by_an_opaque_piece_percent": 34, "daylight_through_a_10_nm_film_percent": 29, "width_of_hyperbolic_range_eV": 0.0, "absorption_of_a_small_sphere_in_water_um2_per_um3": {"400 to 700 nm": 24, "700 to 1350 nm": 4.9}, "mean_interband_ε2_from_800_to_2500_nm": 47}, "ground_state": {"method": "r²SCAN", "program": "dft", "energy_above_hull_meV_per_atom": 119, "magnetic_order": "none"}, "notes_on_the_results": {"notes": ["The free electrons' plasma energy is 5.03 eV (4.4 across c and 6.2 along c). The plasmon is given for light polarised along c, where the crystal conducts best. That polarisation's ε₁ first rises through zero at 3.18 eV, but with an ε₂ of 6.1 that is too damped to count as a plasmon. The lowest zero that is sharp, or has little loss, is the plasmon at 14.76 eV.", "Up to 8 eV, the mean ε₂ of the transitions between bands has local peaks of 84 at 0.6 eV and 11 at 4.6 eV. For light polarised along c, the ε₂ of the transitions between bands is already over 1 at 0.3 eV, the lowest energy that is looked at, so no onset is given. A clear window, in which it stays under 1 just above the plasmon, is looked for only where the plasmon lies under 5 eV.", "At 633 nm, depending on the polarisation, it reflects 64% across c and 56% along c, a contrast of 8 points.", "Between 0.5 and 5 eV, a small sphere of it in water absorbs with its most prominent peak at 3.22 eV, where its cross-section for each volume is 44 μm² per μm³ and ε is −1.7 + 7.1i for the polarisation that absorbs most. By 5 eV that cross-section has risen further, to 55. The sphere's plasmon needs ε₁ near −3.5 and a small ε₂.", "From 4.47 eV to 4.82 eV, ε₁ is negative for one polarisation and positive for another, and that is the widest of several such stretches. But to count as hyperbolic it has to be larger in size than ε₂ in both, and no such range is 0.05 eV wide. Within that stretch it comes nearest at 4.73 eV, where ε is −1.1 + 9.7i across c and 1.5 + 12i along c."]}, "run_times": {"this_property": ["r²SCAN single point with independent-particle optics (9 atoms, 833 k-points, 135 bands, k·p interpolation between the k-points): 3.2 min on 4 vCPUs (Intel Xeon)."]}}